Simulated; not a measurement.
{"film": "hydrogenated amorphous silicon carbonitride (SiCN:H) with 39% H", "guest": "Pd", "charge": "0", "method": "Plane-wave PAW DFT in our DFT code, at Γ, in fixed periodic cells with one added atom of the guest. Many starts were proposed by a learned potential, and r²SCAN found every structure here, with a cutoff of 330 eV, coarse grids and a held total spin. Energies are single points at those structures, with a free spin and the program's search for lower electronic states, in r²SCAN, r²SCAN+rVV10 and PBEsol at 570 eV, and in HSE06 and DD-PBE0 at 510 eV. (The cutoffs are smooth, and the program's warnings quote their upper ends, 10% higher.) Another method may prefer another site, spin or path than r²SCAN's. DD-PBE0 is PBE0 with 1/ε∞ of exact exchange, here 0.3. A full shell with a wide gap was tested for a magnetic state only in r²SCAN. There is no spin–orbit coupling, and no thermal or zero-point term. A cell's highest filled and lowest empty Kohn–Sham levels are given where they lie at the guest, shifted for its images, which can put them outside the gap.", "cells": "The film is modelled by 5 periodic cells, with no surface, which were chosen from 12 for a low energy and a wide gap. Each was built from chosen groups, with no dangling bond, by Wooten, Winer and Weaire's bond switching on our own rough springs, at a chosen 1.9 g/cm³, so its chemistry is assumed, and a deposited film has more defects. The learned potential PET-MAD-S 1.6 then relaxed each, with or without a brief anneal, and kept whichever of 50 or more local disturbances lowered it, and r²SCAN+rVV10 relaxed it to zero stress. This record uses 4 of them.", "check_against_measurements": "This film and charge haven't been checked. In the method's main check, which it missed, singly charged ions' barriers in SiO₂ and As₂Se₃ were about a quarter too low. Six looser comparisons were from 56% too low to 31% too high, and four disputed or doubtful measurements were missed by factors of 2 to 9.", "known_errors": "Cells' barriers scatter by a median 21% of their mean. A missed chain leaves a barrier too high, and a missed site too low. Searched twice as hard from another seed, 11 barriers under 2.8 eV moved by a mean of 7% (37% at worst). Higher ones are usually too high: 11 moved by a mean of 12% (39% at worst), mostly downwards. The RPA, at r²SCAN's structures, differed from 113 full shells' barriers by a mean of 4%, and VASP's r²SCAN from 14 barriers by 1%. In cells four times as large, 9 barriers at charge +1 moved by a mean of 1.4%, and 3 other saddles weren't found again. Real films have rarer and deeper traps, and other defects, than a few small cells do.", "film_alone": {"atoms_in_a_cell": {"Si": 36, "N": 22, "C": 28, "H": 54}, "density_g_per_cm3": 1.89, "r²SCAN_permittivity_at_Γ_as_a_median_of_three_cells": {"static": 4.92, "optical": 3.31}, "gap_at_Γ_eV": {"r²SCAN": 4.04, "r²SCAN+rVV10": 3.95, "PBEsol": 3.52, "HSE06": 4.76, "DD-PBE0": 5.89}}, "definitions": "A cell's barrier is the highest top on the lowest chain of hops found that takes the guest from its lowest site to a site at least 10 Å away, and counts from the lowest site. The search, in r²SCAN, pulled the guest from the low sites in many directions, ran elastic bands between some of them, converged the saddles that mattered, and relaxed to both sides of each. The other methods were run only at the first site and r²SCAN's one or two highest tops, so they can miss their own highest. It's that atom's own barrier, with no field and no other defect. The charge is the whole cell's, and the barrier has no correction for its images. The film's strain energy is that of its atoms as they stand, with the guest taken away, over the untouched film. Its lasting change compares the last site with the first, each emptied and relaxed. Two of the film's atoms count as bonded up to 0.33 Å over their covalent radii's sum, unless both are Si, Ge, B or P and they share two or more N, O or C neighbours. A bond is listed as broken or made only if their distance also changes by over 0.5 Å, and a metal's contacts with metals, Si or Ge aren't listed.", "this_charge's_mean_energy_over_the_stablest_at_mid-gap_eV": {"r²SCAN": 0.0, "HSE06": 0.0}, "mean_barrier_eV": {"r²SCAN": 1.61, "r²SCAN+rVV10": 1.61, "PBEsol": 1.43, "HSE06": 1.5, "DD-PBE0": 1.49}, "methods_spread_percent_of_r²SCAN's": 11, "methods_agree_on_the_cells'_order": true, "rates": {"about": "log₁₀ of the rate a second of such a move, from each method's mean barrier, with an assumed prefactor of 10¹³ a second, no field, and the film and the charge unchanged. An error of 0.2 eV is 1.5 powers of ten at 400 °C.", "100 °C": {"r²SCAN": -8.7, "r²SCAN+rVV10": -8.7, "PBEsol": -6.3, "HSE06": -7.3, "DD-PBE0": -7.1, "r²SCAN's_slowest_and_fastest_cells": [-17.6, -2.1]}, "400 °C": {"r²SCAN": 0.9, "r²SCAN+rVV10": 0.9, "PBEsol": 2.3, "HSE06": 1.8, "DD-PBE0": 1.8, "r²SCAN's_slowest_and_fastest_cells": [-4.0, 4.6]}}, "by_cell": {"cell 1": {"search": "153 pulls and 3 bands met 83 sites and 25 converged saddles, in 9,752 force calls, of which the last 4,319 gained little or nothing.", "barrier_eV": {"r²SCAN": 1.66, "r²SCAN+rVV10": 1.67, "PBEsol": 1.47, "HSE06": 1.55, "DD-PBE0": 1.54}, "r²SCAN": {"lowest_site": {"film's_bonds_changed": {"broken": {"Si–H": 1}}, "neighbours_Å": "H 1.56, N 2.17, Si 2.21", "guest's_Bader_charge_e": -0.44, "cell's_moment_μB": 0, "highest_filled_level": {"over_the_film's_valence_edge_eV": 0.12, "share_on_the_guest": 0.6}, "lowest_empty_level": {"over_the_film's_valence_edge_eV": 3.46, "share_on_the_guest": 0.23}, "film's_strain_energy_eV": 2.17, "atoms_within_3.6_Å_of_the_guest_xyz": "H 0.60 0.72 -1.25; N -0.71 -1.11 1.72; Si -0.82 -0.53 -1.99; H -0.18 2.17 0.83; H 0.13 -1.44 -2.72; H 2.56 -0.71 1.60; Si 0.61 -1.04 2.93; Si -1.11 -2.80 1.12; H 0.31 -3.08 -0.98; Si -2.30 -0.43 2.29; C -0.31 2.84 1.69; N -3.26 -0.10 0.82; H 0.74 0.40 3.27; C -2.42 -1.57 -1.83; N -1.20 0.74 -3.12; H -1.01 1.69 -2.84; C -0.59 -3.50 -0.54; H 3.26 -1.51 -0.21"}, "highest_top": {"distance_from_the_lowest_site_Å": 2.0, "film's_bonds_changed_since_then": {"made": {"Si–H": 1}}, "neighbours_Å": "H 1.82, H 1.97, N 2.40, Si 2.52", "guest's_Bader_charge_e": -0.01, "cell's_moment_μB": 0, "highest_filled_level": {"over_the_film's_valence_edge_eV": 0.89, "share_on_the_guest": 0.64}, "film's_strain_energy_eV": 0.71, "atoms_within_3.6_Å_of_the_guest_xyz": "H 0.67 1.62 -0.49; H 0.83 -0.74 1.63; C -0.28 2.18 -0.18; N -0.69 -2.29 0.09; H -0.62 -0.86 -2.26; Si -1.90 1.51 0.70; Si 0.64 -2.22 1.26; H -1.44 -0.24 2.28; Si -2.26 -1.58 0.64; C -2.33 -0.06 1.66; H -0.63 2.61 -1.12; H 0.11 2.97 0.47; H 2.61 -1.89 -0.03; N -3.23 -1.26 -0.81"}, "hops": [{"top_eV": 0.54, "top_is": "the highest point of a pull or a band, as no saddle converged", "neighbours_at_the_top_Å": "H 1.57, Si 2.20, N 2.32", "next_site_eV": 0.0, "neighbours_there_Å": "H 1.56, N 2.17, Si 2.21", "guest_moves_Å": 0.0, "film's_largest_move_Å": 1.8, "lesser_sites_passed": 2}, {"top_eV": 1.66, "neighbours_at_the_top_Å": "H 1.82, H 1.97, N 2.40, Si 2.52", "next_site_eV": 0.62, "neighbours_there_Å": "H 1.62, H 1.91, H 1.94, H 2.00, H 2.26", "guest_moves_Å": 4.6, "film's_largest_move_Å": 2.1, "lesser_sites_passed": 1}, {"top_eV": 0.99, "neighbours_at_the_top_Å": "H 1.66, H 1.94, H 2.00, H 2.03, H 2.26, N 2.55", "next_site_eV": 0.26, "neighbours_there_Å": "H 1.56, Si 2.21, N 2.31, N 2.36", "guest_moves_Å": 1.8, "film's_largest_move_Å": 1.2}, {"top_eV": 0.88, "neighbours_at_the_top_Å": "H 1.74, C 2.42, N 2.43, N 2.46, Si 2.62", "next_site_eV": 0.53, "neighbours_there_Å": "H 1.55, N 2.40", "guest_moves_Å": 3.2, "film's_largest_move_Å": 1.7, "lesser_sites_passed": 2}, {"top_eV": 0.77, "top_is": "the highest point of a pull or a band, as no saddle converged", "neighbours_at_the_top_Å": "H 1.55, H 2.08, Si 2.26", "next_site_eV": 0.64, "neighbours_there_Å": "H 1.56, H 1.92, Si 2.26", "guest_moves_Å": 1.7, "film's_largest_move_Å": 1.4}], "film's_bonds_changed_at_the_end": {"broken": {"Si–H": 1}, "made": {"Si–H": 1}}, "lasting_change_in_the_film_eV": 0.0}}, "cell 2": {"search": "221 pulls and 24 bands met 53 sites and 20 converged saddles, in 7,574 force calls, of which the last 3,885 gained little or nothing.", "barrier_eV": {"r²SCAN": 1.12, "r²SCAN+rVV10": 1.13, "PBEsol": 0.98, "HSE06": 0.97, "DD-PBE0": 0.94}, "r²SCAN": {"lowest_site": {"film's_bonds_changed": {"broken": {"Si–H": 1}}, "neighbours_Å": "H 1.57, N 2.13, Si 2.26", "guest's_Bader_charge_e": -0.36, "cell's_moment_μB": 0, "highest_filled_level": {"over_the_film's_valence_edge_eV": 0.39, "share_on_the_guest": 0.54}, "lowest_empty_level": {"over_the_film's_valence_edge_eV": 3.4, "share_on_the_guest": 0.26}, "film's_strain_energy_eV": 3.4, "atoms_within_3.6_Å_of_the_guest_xyz": "H 0.11 -1.56 -0.09; N -0.07 2.12 0.14; Si -1.81 -0.65 1.19; H 1.45 -0.42 2.10; H 2.48 -0.80 -0.39; H -0.50 2.41 1.00; Si -1.24 2.22 -1.25; N 1.72 1.65 -1.71; H -2.36 0.08 -1.85; Si 1.66 2.50 -0.16; H -0.94 0.32 -2.86; C -1.80 0.84 -2.41; H -0.10 1.16 3.02; H -1.67 -2.88 0.28; C -2.51 -2.19 0.33; H -0.46 -1.92 2.73; C -1.29 -1.23 2.92; H -2.78 -1.94 -0.70; H 2.63 1.24 -1.94; N -3.18 0.53 1.45; C 2.44 -0.42 2.58"}, "highest_top": {"distance_from_the_lowest_site_Å": 3.2, "film's_bonds_changed_since_then": {"made": {"Si–H": 1}}, "neighbours_Å": "H 1.63, H 1.79, Si 2.95", "guest's_Bader_charge_e": -0.2, "cell's_moment_μB": 0, "highest_filled_level": {"over_the_film's_valence_edge_eV": 0.46, "share_on_the_guest": 0.58}, "film's_strain_energy_eV": 1.23, "atoms_within_3.6_Å_of_the_guest_xyz": "H 0.23 -1.14 -1.14; H -1.48 -0.25 0.98; Si 1.49 -0.11 -1.73; C -1.88 0.82 1.02; C 1.23 1.83 -1.76; N 1.85 1.69 1.40; Si 1.31 2.65 0.04; Si -1.12 2.25 2.02; Si -2.85 1.44 -0.52; H -2.76 0.54 1.62; H 2.76 1.30 1.16; Si -0.52 2.04 -2.57; H 3.23 -0.79 -0.05; C 3.04 -0.97 -1.11; C -0.24 3.47 0.78"}, "hops": [{"top_eV": 0.95, "neighbours_at_the_top_Å": "H 1.67, C 2.13, H 2.22, Si 2.28", "next_site_eV": 0.63, "neighbours_there_Å": "H 1.76, C 2.06, Si 2.25", "guest_moves_Å": 1.7, "film's_largest_move_Å": 1.7, "lesser_sites_passed": 1}, {"top_eV": 0.92, "neighbours_at_the_top_Å": "C 2.04, H 2.11, Si 2.20", "next_site_eV": 0.47, "neighbours_there_Å": "C 2.05, H 2.13, Si 2.25, N 2.38, Si 2.70", "guest_moves_Å": 1.6, "film's_largest_move_Å": 0.8}, {"top_eV": 1.12, "neighbours_at_the_top_Å": "H 1.63, H 1.79, Si 2.95", "next_site_eV": 0.72, "neighbours_there_Å": "H 1.57, Si 2.23, H 2.27, N 2.27, H 2.30", "guest_moves_Å": 2.8, "film's_largest_move_Å": 1.8, "lesser_sites_passed": 3}, {"top_eV": 1.0, "neighbours_at_the_top_Å": "H 1.58, H 2.23, Si 2.25, H 2.26", "next_site_eV": 0.44, "neighbours_there_Å": "H 1.61, H 1.78, H 2.19", "guest_moves_Å": 1.8, "film's_largest_move_Å": 1.2}, {"top_eV": 0.91, "neighbours_at_the_top_Å": "H 1.57, H 1.99, H 2.16, Si 2.28", "next_site_eV": 0.48, "neighbours_there_Å": "H 1.57, H 1.81, Si 2.25", "guest_moves_Å": 5.1, "film's_largest_move_Å": 1.1, "lesser_sites_passed": 6}, {"top_eV": 1.02, "neighbours_at_the_top_Å": "H 1.74, H 1.87, H 2.05", "next_site_eV": 0.97, "neighbours_there_Å": "H 1.79, H 1.89, H 1.90", "guest_moves_Å": 2.4, "film's_largest_move_Å": 1.0, "lesser_sites_passed": 1}], "film's_bonds_changed_at_the_end": {"made": {"Si–H": 1}}, "lasting_change_in_the_film_eV": 0.0}}, "cell 3": {"search": "196 pulls and 14 bands met 55 sites and 21 converged saddles, in 7,974 force calls, of which the last 3,837 gained little or nothing.", "barrier_eV": {"r²SCAN": 1.4, "r²SCAN+rVV10": 1.42, "PBEsol": 1.36, "HSE06": 1.28, "DD-PBE0": 1.25}, "r²SCAN": {"lowest_site": {"film's_bonds_changed": {"broken": {"Si–H": 1}}, "neighbours_Å": "H 1.56, Si 2.25, N 2.35", "guest's_Bader_charge_e": -0.41, "cell's_moment_μB": 0, "highest_filled_level": {"over_the_film's_valence_edge_eV": 0.37, "share_on_the_guest": 0.57}, "film's_strain_energy_eV": 2.58, "atoms_within_3.6_Å_of_the_guest_xyz": "H -1.45 0.57 0.15; Si -0.38 0.46 2.17; H -0.32 0.46 -2.27; N 2.19 -0.81 0.24; H -0.13 -2.57 0.81; H -2.03 -2.24 0.19; Si 2.87 0.11 -1.11; H -0.39 2.69 1.48; N 2.47 1.79 -0.86; Si 2.58 -0.09 1.89; N -0.36 2.19 2.35; C 1.13 -0.30 3.05; H -2.78 -0.50 -1.70; C 0.72 -2.95 1.37; Si 2.12 -2.59 0.21; Si 0.75 0.67 -3.33; N -1.76 -0.22 3.04"}, "highest_top": {"distance_from_the_lowest_site_Å": 4.7, "film's_bonds_changed_since_then": {"made": {"Si–H": 1}}, "neighbours_Å": "H 1.77, H 2.12, N 2.28", "guest's_Bader_charge_e": -0.0, "cell's_moment_μB": 0, "highest_filled_level": {"over_the_film's_valence_edge_eV": 1.28, "share_on_the_guest": 0.66}, "film's_strain_energy_eV": 0.39, "atoms_within_3.6_Å_of_the_guest_xyz": "H 0.60 -1.16 -1.19; H -0.93 -0.20 1.90; N -1.45 1.76 0.09; H 1.88 0.55 1.33; H -1.68 -1.72 0.01; C 1.73 -1.31 -1.04; H 2.04 -1.39 0.00; H 1.38 2.09 0.66; H -0.78 2.51 0.16; Si -1.90 0.94 1.62; H -0.02 2.02 1.87; H -1.34 0.09 -2.60; C 2.17 1.60 1.23; N -2.38 -2.17 -0.59; H 1.83 -2.32 -1.45; Si 2.57 -0.10 -2.20; Si -2.49 1.87 -1.35; H 1.46 0.08 -3.15; C -2.42 0.30 -2.52; N -3.38 0.16 1.23"}, "hops": [{"top_eV": 0.53, "neighbours_at_the_top_Å": "H 1.70, H 1.80, N 2.54, Si 2.82", "next_site_eV": 0.31, "neighbours_there_Å": "H 1.61, H 1.91, Si 3.00", "guest_moves_Å": 1.2, "film's_largest_move_Å": 1.2}, {"top_eV": 1.37, "neighbours_at_the_top_Å": "H 1.84, H 2.23, H 2.24, N 2.29", "next_site_eV": 1.22, "neighbours_there_Å": "H 1.69, N 2.18", "guest_moves_Å": 4.8, "film's_largest_move_Å": 0.9, "lesser_sites_passed": 2}, {"top_eV": 1.4, "neighbours_at_the_top_Å": "H 1.77, H 2.12, N 2.28", "next_site_eV": 0.52, "neighbours_there_Å": "H 1.55, Si 2.28, N 2.63, Si 2.88", "guest_moves_Å": 3.4, "film's_largest_move_Å": 1.1, "lesser_sites_passed": 1}, {"top_eV": 1.12, "neighbours_at_the_top_Å": "H 2.01, H 2.04, H 2.27, N 2.30", "next_site_eV": 0.94, "neighbours_there_Å": "H 1.84, H 2.04, N 2.17", "guest_moves_Å": 1.8, "film's_largest_move_Å": 1.0}, {"top_eV": 1.4, "neighbours_at_the_top_Å": "H 1.88, H 1.91, Si 2.42", "next_site_eV": 0.6, "neighbours_there_Å": "H 1.59, H 1.80", "guest_moves_Å": 3.8, "film's_largest_move_Å": 1.0, "lesser_sites_passed": 1}, {"top_eV": 0.89, "neighbours_at_the_top_Å": "H 1.58, H 1.89, H 2.21", "next_site_eV": 0.84, "neighbours_there_Å": "H 1.56, H 2.01, H 2.12", "guest_moves_Å": 0.5, "film's_largest_move_Å": 1.2}], "film's_bonds_changed_at_the_end": {"made": {"Si–H": 1}}, "lasting_change_in_the_film_eV": 0.0}}, "cell 4": {"search": "144 pulls and 12 bands met 69 sites and 19 converged saddles, in 8,687 force calls, of which the last 4,069 gained little or nothing.", "barrier_eV": {"r²SCAN": 2.27, "r²SCAN+rVV10": 2.24, "PBEsol": 1.89, "HSE06": 2.21, "DD-PBE0": 2.23}, "r²SCAN": {"lowest_site": {"film's_bonds_changed": {"broken": {"Si–C": 1}}, "neighbours_Å": "C 2.07, Si 2.24", "guest's_Bader_charge_e": -0.31, "cell's_moment_μB": 0, "highest_filled_level": {"over_the_film's_valence_edge_eV": 0.24, "share_on_the_guest": 0.46}, "lowest_empty_level": {"over_the_film's_valence_edge_eV": 2.82, "share_on_the_guest": 0.3}, "film's_strain_energy_eV": 0.91, "atoms_within_3.6_Å_of_the_guest_xyz": "C 1.84 0.81 -0.49; Si -0.62 1.77 1.23; H -2.16 0.73 -0.40; H -0.42 0.39 -2.61; C -2.35 1.14 0.61; H 1.30 -1.13 2.43; H 1.01 -2.82 -0.03; Si 2.93 -0.12 0.70; H 0.34 -2.57 -1.65; Si 2.01 0.58 -2.38; Si 1.72 2.68 -0.32; H -0.54 1.64 2.71; C 0.34 0.95 -3.17; C 1.19 -3.01 -1.10; C 0.23 3.36 0.61; C 2.35 -0.82 2.45; H -2.91 -1.94 -0.76"}, "highest_top": {"distance_from_the_lowest_site_Å": 3.2, "film's_bonds_changed_since_then": {"made": {"Si–C": 1}}, "neighbours_Å": "H 1.87, H 1.94, H 2.05, N 2.38", "guest's_Bader_charge_e": -0.04, "cell's_moment_μB": 0, "highest_filled_level": {"over_the_film's_valence_edge_eV": 1.19, "share_on_the_guest": 0.57}, "film's_strain_energy_eV": 0.52, "atoms_within_3.6_Å_of_the_guest_xyz": "H 0.08 -1.20 1.43; H -1.61 1.05 0.27; H 1.63 -0.97 -0.79; Si -1.12 1.11 1.75; C 0.04 -0.47 2.33; N 1.07 2.08 -0.45; H 0.26 2.55 -0.86; H -2.26 -0.13 -1.63; C 2.44 -0.46 -1.38; Si 1.89 1.30 -1.79; H -2.27 -1.64 0.90; H -0.26 0.62 -2.89; Si 1.96 0.02 2.56; Si 1.26 2.78 1.15; C 0.61 1.21 -3.17; C -0.29 2.71 2.18; H 2.45 -0.98 -2.34"}, "hops": [{"top_eV": 2.27, "neighbours_at_the_top_Å": "H 1.87, H 1.94, H 2.05, N 2.38", "next_site_eV": 0.87, "neighbours_there_Å": "H 1.62, H 1.68", "guest_moves_Å": 8.1, "film's_largest_move_Å": 1.0, "lesser_sites_passed": 2}, {"top_eV": 1.73, "neighbours_at_the_top_Å": "H 1.75, H 1.85, H 2.18, Si 2.54, N 2.69", "next_site_eV": 1.27, "neighbours_there_Å": "H 1.61, H 2.23, N 2.30, Si 3.01", "guest_moves_Å": 4.2, "film's_largest_move_Å": 0.7, "lesser_sites_passed": 2}], "film's_bonds_changed_at_the_end": {"made": {"Si–C": 1}}, "lasting_change_in_the_film_eV": 0.0}}}, "run_times": ["further relaxations at one charge, in r²SCAN at the searches' cutoff, in our DFT code, 4 runs (141 atoms): 104 to 114 s each on one H100.", "a stretch of the search for hops, in r²SCAN at the searches' cutoff, in our DFT code, 4 runs (141 atoms): 991 to 1,144 s each on one H100.", "single points in r²SCAN, with the search for lower states, in our DFT code, 11 runs (140 to 141 atoms): 132 to 431 s each on 8 vCPUs (AMD EPYC 9755).", "single points in r²SCAN, then r²SCAN+rVV10, then PBEsol, with the search for lower states, in our DFT code, 10 runs (141 atoms): 138 to 225 s each on 8 vCPUs (AMD EPYC 9755).", "single points in HSE06, then DD-PBE0, with the search for lower states, in our DFT code, 10 runs (141 atoms): 28 to 35 s each on one H100.", "relaxations of the film with the guest taken out, in r²SCAN at the searches' cutoff, in our DFT code, 4 runs (140 atoms): 151 to 279 s each on 4 vCPUs (AMD EPYC 9755).", "bands that could complete a lower chain, in r²SCAN at the searches' cutoff, in our DFT code (141 atoms): 70 s on one H100."]}